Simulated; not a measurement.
{"material": "amorphous In₂O₃", "defect": "Si in place of In", "method": "These results are calculated by density functional theory, in the hybrid HSE06 unless a key names another functional. The film is modelled by 6 periodic cells, with no surface, which were chosen from 8 for a low energy and a wide gap. First the learned potential PET-MAD-S 1.6 quenched them from the melt at about 60 K/ps, with springs to keep hot anions from pairing. r²SCAN then aged each by keeping whichever of over 100 local disturbances lowered it, and r²SCAN+rVV10 relaxed it to zero stress. Plain r²SCAN then relaxed its atoms once more. Each site is a random In atom of a cell. The film only relaxes about the defect, and isn't melted or annealed with it, so an impurity that was there during growth may be bonded otherwise. Our plane-wave PAW DFT code relaxed each charge at fixed volume and spin, first in r²SCAN (500 eV) from distorted starts and from the neighbouring charges' structures, and then in HSE06 (450 eV) from the best of those, at the k-point (¼, ¼, ¼), with Γ too for the band edges. Spin–orbit coupling and zero-point motion are left out. Charged cells have Kumagai and Oba's correction, and vertical levels that of Gake et al., both in our own code, with the film's dielectric constants from perturbation theory in r²SCAN, at Γ in one to three of its cells.", "known_error": "In our tests, mostly on vacancies, H and main-group guests in oxides and nitrides, a site's thermodynamic level in HSE06 moved by 0.05 eV in VASP at the same structures (root mean square), by 0.2 in a cell four times as large, and by 0.2 with 60% more starts, which moved a mean of six sites by 0.1. Most hardly moved, and a few by 1 eV or more. Those starts moved HSE06's vertical levels by 0.4 eV, and formation energies in both HSE06 and r²SCAN by 0.2, apart from two sites in Si₃N₄. Where we compared them, HSE06's gaps of such cells lay from about 1.5 eV under measured ones (SiO₂ and AlN) to about 1 over (Nb₂O₅), so whether a level near an edge is in a real film's gap isn't settled.", "check_against_measurements": "In HSE06, eleven vertical levels in amorphous oxides were 0.9 eV from measured absorption, photoemission and detrapping energies (root mean square), which misses our bar of 0.6, though an absorption also has the attraction that these leave out. The error in a change was 1.2 eV, against 2.1 for predicting none. HSE06's thermodynamic levels in two silicate glasses failed against redox potentials in melts: under 80% of pairs were in order, and changes were worse than predicting none. A melt compensates each charge and these cells don't, and the errors follow the defect's charge, by about 1 eV for each unit.", "definitions": "A level is the Fermi level at which two relaxed charges are equal in energy, whatever barrier lies between them. A vertical level keeps the atoms of its first charge, and has no attraction between electron and hole. Each method's edges are its own highest filled and lowest empty levels of the same cell with nothing added. They can be tail states, and they and the film's own traps can lie on the miscoordinated atoms that a fast quench leaves. U is the level at which a charge gains an electron less that at which it loses one. It is given only at sites where every carrier is on or beside the defect, and the spin on the Si changes in both steps with no bond between anions made or broken, so its mean needn't be the difference of the mean levels. A carrier counts as spread if under about half of it lies in a sphere of 15 atoms' volume. So small a cell can't hold a shallow, hydrogen-like state. A state with no unpaired electron is spin-restricted. Each method has its own state of each charge, which is the lowest that it found, except that one with a spread carrier has to be 0.7 eV lower to count, and one with a carrier trapped elsewhere 0.5 eV. Charges that weren't tried can be lower, as the film itself can trap further carriers. A bond is any contact within 0.45 Å of the covalent radii's sum that no third atom bridges at over 80°. Formation energies have the Fermi level at the method's own valence edge, and exchange atoms with Si and tetragonal In. They leave out what the glass itself gained, where undoing the defect shows a gain. If the Si held all the change, its formal valence would be the charge plus 3. An atom's spin or share is that in its Voronoi cell.", "charges_tried": ["+1", "0", "−1"], "site": "2 of 6", "place_angstrom": [6.13, 3.58, 0.26], "bonds_of_the_In_that_was_there_in_r2scan": "O at 2.08, O at 2.14, O at 2.14, O at 2.15, O at 2.19 Å", "the_host_cells_atoms_by_number_of_bonds_in_r2scan": {"In": {"5": 19, "6": 22, "7": 1}, "O": {"3": 18, "4": 45}}, "structure_before_relaxing_made_from_the_r2scan_host": {"lattice_angstrom": [[11.011, 0.068, -0.165], [0.068, 11.144, -0.133], [-0.165, -0.133, 11.095]], "positions_angstrom": {"In1": [7.03, -0.02, 6.07], "In2": [4.35, 1.04, 2.38], "In3": [1.5, 3.74, 6.11], "In4": [4.07, 0.59, 5.66], "In5": [9.76, 1.9, 5.85], "In6": [2.06, 3.99, 1.46], "In7": [8.96, 6.76, 9.19], "In8": [4.43, 3.68, 4.16], "In9": [1.28, 1.37, 3.25], "In10": [10.32, 9.56, 10.02], "In11": [4.22, 0.92, 9.65], "In12": [7.34, 2.62, 3.41], "In13": [8.69, 1.76, 9.04], "In14": [-0.02, 4.13, 9.11], "In15": [7.25, 8.34, 1.1], "In16": [4.7, 8.83, 3.57], "In17": [3.18, 4.11, 9.5], "In18": [10.09, 4.4, 3.82], "In19": [7.63, 0.73, 0.72], "In20": [4.25, 5.98, 6.35], "In21": [1.49, 9.85, 4.96], "In22": [9.9, 9.94, 6.85], "In23": [6.92, 6.03, 3.45], "In24": [5.56, 6.45, 9.33], "In25": [1.92, 6.56, 4.07], "In26": [0.68, 6.75, 7.15], "In27": [6.62, 7.95, 6.31], "In28": [1.81, 6.92, 10.54], "In29": [9.26, 10.92, 3.19], "In30": [5.74, 3.12, 7.5], "In31": [9.79, 3.22, 0.81], "In32": [9.64, 7.81, 4.27], "In33": [10.13, 6.5, 1.19], "In34": [7.06, 9.64, 9.37], "In35": [8.12, 4.97, 6.66], "In36": [1.24, 9.05, 1.87], "In37": [1.43, 0.95, 7.62], "In38": [1.14, 0.89, 10.77], "In39": [4.53, 5.98, 1.22], "In40": [3.15, 8.77, 7.74], "In41": [4.33, 9.76, 0.11], "O42": [5.11, 10.19, 2.05], "O43": [9.52, 5.24, 10.54], "O44": [8.65, 11.01, 9.92], "O45": [2.85, 0.16, 3.95], "O46": [2.54, 7.28, 6.13], "O47": [4.61, 4.86, 8.09], "O48": [2.59, 8.57, 3.64], "O49": [8.52, 7.2, 2.42], "O50": [8.08, 10.14, 1.71], "O51": [0.18, 7.49, 3.02], "O52": [2.35, 1.99, 9.32], "O53": [7.79, 3.33, 7.94], "O54": [5.53, 1.05, 7.16], "O55": [5.88, -0.08, 10.57], "O56": [8.72, 9.61, 4.87], "O57": [3.71, 6.19, 10.29], "O58": [3.35, 0.65, 0.51], "O59": [6.16, 1.99, 1.69], "O60": [5.39, 7.1, 4.83], "O61": [9.91, 8.45, 8.28], "O62": [7.83, 2.53, 10.87], "O63": [9.98, 5.62, 7.68], "O64": [8.27, 4.38, 2.69], "O65": [6.4, 5.63, 0.02], "O66": [8.12, 6.62, 5.2], "O67": [0.27, 2.66, 4.56], "O68": [1.69, 4.87, 7.91], "O69": [3.0, 2.7, 2.93], "O70": [0.55, 10.55, 0.57], "O71": [0.06, 2.7, 7.42], "O72": [5.48, 9.96, 5.2], "O73": [7.41, 9.51, 7.35], "O74": [1.59, 7.82, 8.71], "O75": [5.72, 7.46, 2.23], "O76": [2.99, 4.85, 5.04], "O77": [5.36, 1.8, 4.26], "O78": [8.74, 3.63, 5.21], "O79": [0.32, 10.54, 3.27], "O80": [2.81, 2.13, 6.41], "O81": [2.68, 5.85, 2.25], "O82": [4.92, 7.66, 7.63], "O83": [0.08, 0.13, 6.09], "O84": [0.31, 5.56, 5.18], "O85": [8.73, 0.65, 7.25], "O86": [5.87, 4.4, 5.75], "O87": [5.76, 8.32, 10.48], "O88": [10.94, 4.69, 1.92], "O89": [8.12, 1.07, 4.62], "O90": [10.43, 2.46, 10.0], "O91": [9.04, 1.66, 2.17], "O92": [0.21, 7.83, 0.25], "O93": [3.97, 3.93, 0.47], "O94": [3.68, 10.12, 9.2], "O95": [0.08, 8.41, 5.86], "O96": [0.82, 2.22, 1.38], "O97": [8.41, 8.28, 10.51], "O98": [1.36, 4.76, 10.62], "O99": [7.26, 6.47, 7.96], "O100": [0.39, 10.95, 8.88], "O101": [2.91, 8.42, 0.78], "O102": [5.14, 2.74, 9.5], "O103": [5.55, 4.65, 2.72], "O104": [2.72, 10.44, 6.56], "Si105": [6.13, 3.58, 0.26]}}, "gap_in_hse06_ev": 2.09, "gap_in_r2scan_ev": 1.08, "levels": [{"charges": "+1/0", "above_valence_edge_in_hse06_ev": null, "below_conduction_edge_in_hse06_ev": null, "notes_on_hse06": ["Here there is no value, as a carrier is spread over the cell at charge 0."]}, {"charges": "0/−1", "above_valence_edge_in_hse06_ev": null, "below_conduction_edge_in_hse06_ev": null, "notes_on_hse06": ["Here there is no value, as a carrier is spread over the cell at charge 0 and −1."]}], "states_in_hse06": [{"charge": "+1", "unpaired_electrons": 0, "lowest_of_the_charges_tried_at_fermi_levels": "throughout the gap", "formation_energy_in_r2scan_ev": -4.59, "correction_included_in_hse06_ev": -0.02, "bonds_of_the_added_Si": "O at 1.62, O at 1.65, O at 1.67, O at 1.69 Å", "other_minima": [{"uncorrected_energy_over_this_in_hse06_ev": 0.07, "unpaired_electrons": 0}], "unpaired_electrons_tried_in_either_method": [0], "starts": {"HSE06": 2, "r²SCAN": 7}, "largest_force_ev_per_angstrom": 0.045, "relaxed_positions_of_atoms_that_moved_over_0.15_angstrom": {"In7": [9.03, 6.83, 9.32], "In11": [4.19, 0.87, 9.79], "In12": [7.23, 2.73, 3.19], "In31": [9.7, 3.43, 0.75], "In35": [8.24, 5.05, 6.79], "In39": [4.63, 5.58, 1.27], "O43": [9.33, 5.32, 10.76], "O47": [4.62, 4.72, 8.18], "O54": [5.58, 1.11, 6.96], "O57": [3.78, 6.14, 10.42], "O59": [6.07, 2.29, 1.22], "O61": [9.84, 8.56, 8.35], "O62": [7.75, 2.64, 10.73], "O63": [10.05, 5.7, 7.83], "O65": [6.28, 4.89, -0.08], "O75": [5.72, 7.3, 2.15], "O77": [5.43, 1.76, 3.96], "O78": [8.87, 3.76, 5.35], "O87": [5.82, 8.17, 10.47], "O89": [8.13, 1.23, 4.54], "O91": [8.88, 1.78, 2.01], "O93": [3.78, 3.76, 0.42], "O99": [7.31, 6.45, 8.12], "O102": [5.39, 2.55, 9.63], "O103": [5.64, 4.54, 2.89], "Si105": [6.34, 3.27, -0.13]}}, {"charge": "0", "unpaired_electrons": 1, "carriers": "some spread over the cell", "bonds_of_the_added_Si": "O at 1.62, O at 1.65, O at 1.67, O at 1.69 Å", "atoms_with_most_spin": [{"atom": "In32", "spin": 0.02, "from_the_added_atom_angstrom": 7.2, "bonds": "O at 2.11, O at 2.13, O at 2.14, O at 2.15, O at 2.20 Å"}], "other_minima": [{"uncorrected_energy_over_this_in_hse06_ev": 0.06, "unpaired_electrons": 1}], "unpaired_electrons_tried_in_either_method": [1], "starts": {"HSE06": 3, "r²SCAN": 11}, "largest_force_ev_per_angstrom": 0.025, "relaxed_positions_of_atoms_that_moved_over_0.15_angstrom": {"In7": [9.03, 6.82, 9.32], "In12": [7.23, 2.74, 3.2], "In31": [9.7, 3.43, 0.76], "In35": [8.23, 5.05, 6.78], "In39": [4.63, 5.57, 1.27], "O43": [9.33, 5.31, 10.75], "O47": [4.61, 4.73, 8.18], "O54": [5.57, 1.1, 6.98], "O57": [3.78, 6.14, 10.42], "O59": [6.07, 2.29, 1.22], "O62": [7.74, 2.64, 10.72], "O63": [10.05, 5.7, 7.82], "O65": [6.28, 4.89, -0.07], "O75": [5.71, 7.29, 2.14], "O77": [5.42, 1.75, 3.97], "O78": [8.87, 3.76, 5.34], "O87": [5.82, 8.18, 10.48], "O89": [8.12, 1.23, 4.54], "O91": [8.88, 1.78, 2.01], "O93": [3.78, 3.75, 0.41], "O99": [7.31, 6.45, 8.13], "O102": [5.39, 2.56, 9.63], "O103": [5.65, 4.53, 2.9], "Si105": [6.33, 3.27, -0.13]}}, {"charge": "−1", "unpaired_electrons": 0, "carriers": "some spread over the cell", "bonds_of_the_added_Si": "O at 1.62, O at 1.65, O at 1.67, O at 1.69 Å", "other_minima": [{"uncorrected_energy_over_this_in_hse06_ev": 0.05, "unpaired_electrons": 0}], "unpaired_electrons_tried_in_either_method": [0, 2], "starts": {"HSE06": 2, "r²SCAN": 18}, "largest_force_ev_per_angstrom": 0.027, "relaxed_positions_of_atoms_that_moved_over_0.15_angstrom": {"In12": [7.24, 2.73, 3.21], "In31": [9.7, 3.42, 0.77], "In35": [8.22, 5.03, 6.76], "In39": [4.64, 5.57, 1.27], "O43": [9.37, 5.29, 10.71], "O47": [4.61, 4.72, 8.18], "O54": [5.56, 1.09, 7.0], "O57": [3.79, 6.13, 10.42], "O59": [6.07, 2.28, 1.22], "O62": [7.74, 2.63, 10.72], "O65": [6.29, 4.89, -0.07], "O75": [5.72, 7.28, 2.14], "O77": [5.42, 1.74, 3.98], "O78": [8.84, 3.75, 5.31], "O87": [5.82, 8.18, 10.47], "O89": [8.11, 1.22, 4.54], "O91": [8.89, 1.76, 2.01], "O93": [3.79, 3.75, 0.41], "O99": [7.3, 6.44, 8.12], "O102": [5.38, 2.56, 9.64], "O103": [5.66, 4.52, 2.9], "Si105": [6.33, 3.26, -0.12]}}]}